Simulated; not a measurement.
{"formula": "CeFeI6", "space_group": "P-31m", "property": "magnetic ground state among collinear orders", "method": {"name": "r²SCAN+U+rVV10 (U = 2.5 eV on Fe)", "program": "dft", "known_error": "On oxides and halides with a U in our tests, it told rightly whether a magnet has a net moment or is an antiferromagnet in 158 of 184, missed measured ordered moments by 0.3 μB on average, and gave an order to 10 of 11 that really have none."}, "notes": ["The moments are spins alone, and a site's is that within a sphere whose radius is about 0.4 of its atom's shortest bond.", "The values with spin–orbit coupling rest on a further run, with no atom moved and the spins started along c. All the others leave it out.", "r²SCAN leaves the 4f electron of trivalent Ce at the Fermi level, which can make an insulator a metal. A partly filled 4f shell has several states in r²SCAN, and a calculation can end in one that is up to 0.1 eV per atom above the lowest.", "In our tests on five chlorides and bromides, the gap in r²SCAN with a U was up to 1.5 eV too narrow."], "caution": "Some of these results are doubtful; see the notes after them.", "structure": {"cell": {"a": 7.257, "c": 6.972}, "sites": [["Ce", "1a", 0, 0, 0], ["Fe", "1b", 0, 0, 0.5], ["I", "6k", 0.3253, 0, 0.2674]], "relaxed_in": "r²SCAN+U+rVV10 (U = 2.5 eV on Fe)", "starting_structure": "a calculated one from the Alexandria database"}, "values": {"magnetic_order": "antiferromagnetic", "kind_of_order_is_decided_in_this_method": true, "net_moment_μB_per_formula_unit": 0.0, "site_moments_μB": {"Fe": [3.65, -3.65], "I": [0.03, -0.03]}, "with_spin_orbit": {"sizes_of_spin_moments_μB": {"Fe": 3.65}}, "without_it_on_the_same_k_points": {"sizes_of_spin_moments_μB": {"Fe": 3.65}}, "list_of_orders": [{"order": "the ground state's order (spins opposed in none of the Fe–Fe pairs at 6.97 Å and 2/3 at 7.26 Å)", "energy_meV_per_magnetic_atom": -1.0}, {"order": "spins opposed in all of the Fe–Fe pairs at 6.97 Å and none at 7.26 Å", "energy_meV_per_magnetic_atom": -0.4}, {"order": "parallel spins", "energy_meV_per_magnetic_atom": 0}, {"order": "spins opposed in all of the Fe–Fe pairs at 6.97 Å and 2/3 at 7.26 Å", "energy_meV_per_magnetic_atom": 0.1}]}, "ground_state": {"method": "r²SCAN+U+rVV10", "program": "dft", "energy_above_hull_meV_per_atom": 45}, "notes_on_the_results": {"notes": ["By their coarse meshes of k-points, the list's energies can be several meV off.", "The crystal's relaxation began in space group C2/m with 8 atoms in the primitive cell, and ended within 0.03 Å of the higher symmetry of space group P-31m.", "Spins are parallel out to 6.97 Å, and opposed in 2/3 of the Fe–Fe pairs at 7.26 Å and in 2/3 at 10.06 Å. The spins form alternating (010) layers, 6.3 Å apart. With its spins parallel, the net moment is 4.00 μB per formula unit, which counts the spin outside the spheres too.", "This is the lowest state found from nine collinear starts. The list's distances and energies, per Fe, are from rougher runs with fewer k-points, on the structure relaxed from parallel spins. With the two compared states relaxed and with the full k-points, this state lies 1.0 meV per Fe below parallel spins. The list leaves out the state without moments, which lies at +2187.", "The electrons with a U may settle in several states, and this is the lowest that a search found in this cell.", "Its Ce comes out tetravalent, with no moment, which is doubtful in a compound without N, O, F or Cl: in our tests Ce was trivalent in all 30 such compounds that had a gap and a measured structure, though most of their formulas ask for that. So the real crystal, if it exists, may have moments on Ce, and then a narrower gap or none, whatever the method's usual error."]}}